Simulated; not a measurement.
{"formula": "CaSnSi4O10", "space_group": "P4/ncc", "property": "electric field gradients and quadrupole couplings", "method": {"name": "r²SCAN", "program": "dft", "known_error": "In our tests on 74 crystals, 83 quadrupole couplings of various elements lay typically 10% from the measured ones, and within 25% four times in five, though small ones can be far off."}, "notes": ["The gradients are for atoms at rest. Vzz is the tensor's principal value of largest size. A coupling is the size of eQVzz/h, for the isotope's tabulated quadrupole moment Q (Stone, IAEA, INDC(NDS)-0833, 2021). A site's number counts its element's sites in the structure's order.", "Spin–orbit coupling is left out, which can move the gradients at and beside Sn. In our tests it moved some heavy elements' by next to nothing, and Bi's in Bi₂Se₃ by over half.", "The remaining notes are on the crystal's structure and ground state.", "The gap in r²SCAN is typically 20 to 30% too narrow, by our tests."], "structure": {"origin_choice": 2, "cell": {"a": 7.413, "c": 15.901}, "sites": [["Ca", "4b", 0.75, 0.25, 0], ["Sn", "4c", 0.25, 0.25, 0.0371], ["Si", "16g", 0.0035, 0.5876, 0.1529], ["O", "8f", 0.5543, 0.4457, 0.25], ["O", "16g", 0.0019, 0.1952, 0.8647], ["O", "16g", 0.0134, 0.6487, 0.4129]], "relaxed_in": "r²SCAN", "starting_structure": "a calculated one from the Materials Project"}, "values": {"sites": {"Ca": {"Vzz_1e21_V_per_m2": -0.86, "asymmetry": 0.0, "isotope": "43Ca", "quadrupole_coupling_size_MHz": 0.852, "highest_NQR_line_MHz": 0.182}, "Sn": {"Vzz_1e21_V_per_m2": -7.43, "asymmetry": 0.0}, "Si": {"Vzz_1e21_V_per_m2": -2.64, "asymmetry": 0.32}, "O1": {"Vzz_1e21_V_per_m2": 9.76, "asymmetry": 0.09, "Vzz_axis": "towards a neighbouring Si", "isotope": "17O", "quadrupole_coupling_size_MHz": 6.04, "highest_NQR_line_MHz": 1.81}, "O2": {"Vzz_1e21_V_per_m2": 8.89, "asymmetry": 0.31, "Vzz_axis": "at right angles to c", "isotope": "17O", "quadrupole_coupling_size_MHz": 5.5, "highest_NQR_line_MHz": 1.62}, "O3": {"Vzz_1e21_V_per_m2": 5.54, "asymmetry": 0.66, "Vzz_axis": "towards a neighbouring Si", "isotope": "17O", "quadrupole_coupling_size_MHz": 3.43, "highest_NQR_line_MHz": 0.96}}}, "ground_state": {"method": "r²SCAN", "program": "dft", "energy_above_hull_meV_per_atom": 56, "magnetic_order": "none"}, "notes_on_the_results": {"notes": ["By Löwdin's projections, O1's p orbital along the axis of Vzz holds 1.59 electrons, and the two across it 1.82 each on average; O2's p orbital along the axis of Vzz holds 1.59 electrons, and the two across it 1.81 each on average; O3's p orbital along the axis of Vzz holds 1.61 electrons, and the two across it 1.77 each on average. These counts move charge from anions to cations, so they compare only between sites with like neighbours, and to about 0.03 electron. In our tests such counts followed large changes of a gradient, but not always those of about 10%."]}, "run_times": {"this_property": ["r²SCAN single point with electric field gradients (64 atoms, 75 k-points): 14 s on 16 vCPUs (AMD EPYC).", "r²SCAN single point (64 atoms, 75 k-points): 35 s on 16 vCPUs (Intel Xeon).", "Together these used 13 vCPU-minutes."]}}